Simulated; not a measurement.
{"material": "amorphous SiO₂/largely crystalline HfO₂ with an oxide layer of 50% Ga and 50% Po", "family": "dipole layers between amorphous silica and largely crystalline hafnia", "design": {"dopant": "Ga", "codopant": "Po", "share": 50}, "added_cations_1e14_per_cm2": {"Ga": 3.63, "Po": 3.63}, "method": "Learned potentials made this structure. NEP89 quenched the two films, and PET-MAD relaxed them, and then, with every mass set to 25 u, melted the middle of the stack at 5000 K, held it at 3200 K for 4.5 ps, cooled it to 1400 K in 9 ps and then to 100 K, and relaxed it. r²SCAN at 500 eV (PAW, Γ point, dipole correction) then relaxed it for up to 12 steps, towards 0.12 eV/Å. Atoms tagged 0 stayed where the potentials put them, and those tagged 2 moved as one body. The undoped stacks' and crystalline oxides' values were calculated beforehand in the DFT code, with the same PAW files. A threshold shift is the vacuum step of a blank, which is the same stack with a layer of HfO₂, less this stack's.", "check_against_measurements": "This method missed its check: for six elements, differences between mean shifts were 0.32 V off, where 0.25 was allowed and predicting no change gives 0.44. That supports a large change's direction, and not its size. The other quantities are unchecked. No measured shift was compared for Ga. No measured shift was compared for Po.", "limits": "There is no silicon channel, gate metal or fixed charge, and the layer was put at the interface by hand. The potentials have no explicit long-range electrostatics. PET-MAD's energies favour large dipoles more than r²SCAN's do, so it probably exaggerates differences between layers. The slab's free faces can set its gap. The melt's height is fixed by an assumed volume for each oxide, which the added thickness mostly repeats.", "note": "This is one small glass. Its step scatters from glass to glass by 0.6 to 1.2 V, depending on the layer, so only the mean of many is a prediction. A state's shares are as the DFT code divides it among the atoms, and another division would give other shares.", "zero_of_the_shifts": "The blank only adds HfO₂ to HfO₂, which should shift nothing, yet its vacuum step lies 0.26 ± 0.05 V from that of the stack with no layer, for an unknown cause. So the zero of these shifts is unsure by about that much, and those from the blank were mostly more negative than the measured ones.", "threshold_shift_of_all_cells_V": {"mean": -0.516, "standard_error": 0.066, "cells": 127, "mean_from_the_stack_with_no_layer": -0.252}, "r2SCAN": {"vacuum_step_hafnia_less_silica_eV": -0.519, "slab_gap_eV": 2.774, "highest_filled_state_shares": {"O": 0.95, "Si": 0.0, "Hf": 0.05, "Po": 0.0, "Ga": 0.0}, "lowest_empty_state_shares": {"O": 0.49, "Si": 0.01, "Hf": 0.05, "Po": 0.44, "Ga": 0.02}, "threshold_shift_V": -0.028, "largest_force_left_eV_per_angstrom": 0.108, "dopants": {"Ga": {"effective_coordination_number": 4.05, "oxygen_bond_angstrom": 1.871, "share_of_its_oxygens_on_Si": 0.44, "share_of_its_oxygens_on_Hf": 0.69}, "Po": {"effective_coordination_number": 3.47, "oxygen_bond_angstrom": 2.077, "share_of_its_oxygens_on_Si": 0.29, "share_of_its_oxygens_on_Hf": 0.71}}, "Si_O_Si_bridges": 39, "oxygens_on_one_Si": 18, "O_O_bonds": 0}, "structure_from_the_learned_potentials": {"cell_angstrom": [10.5, 10.5, 29.0], "elements": "O O Si Si O O O O O Si O O O Si Si Si O O Si O Si O O Si O Si O Si O O O O O O O Si Si O Si O Si Si Si O O O Si Si O Si O O O O Si O O Si O O O O O O Si O O O O O Si O Hf O O O O Hf Hf Hf O O O O O Hf O Hf O Hf O O O O Hf Hf O O Hf O O O Hf Hf Hf O O O O Hf O O Hf O O Hf Hf O O O O O O O O Hf O Hf O O O O Hf O O O Hf Hf O Hf O O Hf O O O Po O O Po O O Po O O O O Ga Ga Ga O O Ga Po O O", "tags": "0101110001010011111010110011101101100000001000010100000110111011010100112212122211112121211122221212111212221122211211221221111211121221222112121111111111111111111111", "positions_angstrom": [[4.548, 9.423, 6.228], [9.861, 3.524, 9.262], [1.286, 8.733, 8.837], [0.698, 2.68, 9.655], [5.677, 3.828, 15.508], [10.263, 2.049, 15.892], [8.358, 1.677, 8.399], [8.595, 7.397, 7.692], [8.01, 4.345, 7.504], [4.337, 6.774, 10.191], [7.079, 8.586, 5.739], [0.709, 1.563, 10.826], [4.397, 6.359, 8.615], [4.321, 5.8, 7.119], [5.225, 8.98, 11.994], [0.855, 2.452, 14.779], [8.785, 8.606, 10.051], [7.194, 4.122, 10.851], [8.447, 5.042, 11.365], [0.946, 1.65, 8.381], [9.304, 7.332, 9.189], [2.76, 8.645, 8.15], [5.876, 1.205, 9.615], [5.945, 2.884, 14.167], [8.089, 6.135, 5.512], [7.242, 4.876, 6.159], [4.658, 3.321, 10.388], [4.396, 1.896, 9.701], [8.058, 5.439, 12.931], [6.336, 0.711, 5.257], [3.279, 1.02, 10.475], [5.208, 5.747, 11.099], [6.229, 2.314, 7.296], [9.486, 6.366, 18.534], [4.995, 1.621, 14.677], [0.662, 1.818, 6.77], [0.393, 9.435, 6.163], [3.767, 2.085, 8.23], [6.037, 2.273, 5.698], [2.039, 2.406, 6.194], [8.977, 3.139, 7.968], [6.831, 1.205, 8.297], [1.871, 0.42, 10.957], [0.237, 0.528, 5.864], [6.647, 10.227, 7.676], [4.456, 2.57, 5.558], [3.451, 2.866, 6.813], [8.438, 9.076, 11.591], [1.895, 8.942, 5.721], [3.504, 7.893, 14.196], [9.952, 2.892, 6.685], [6.951, 3.549, 5.187], [3.434, 4.455, 7.095], [9.718, 8.455, 5.569], [8.378, 7.651, 6.105], [7.546, 2.704, 13.997], [1.778, 3.836, 10.087], [3.227, 8.516, 6.576], [2.086, 7.256, 13.708], [2.479, 4.667, 12.993], [0.58, 4.097, 14.749], [3.613, 6.975, 6.248], [5.414, 3.654, 12.84], [4.786, 8.3, 10.546], [6.135, 9.835, 6.178], [8.884, 6.066, 10.16], [0.512, 7.299, 9.014], [3.347, 9.398, 14.808], [0.296, 9.447, 7.776], [5.799, 5.492, 6.553], [5.629, 4.203, 11.322], [1.441, 9.564, 10.197], [1.526, 0.114, 22.283], [5.361, 8.868, 21.804], [0.522, 4.406, 17.925], [0.157, 0.117, 23.756], [4.74, 7.892, 13.125], [9.363, 1.863, 23.384], [1.525, 7.114, 22.282], [9.363, 8.862, 23.386], [2.926, 4.216, 16.358], [9.63, 8.86, 16.907], [6.297, 8.931, 17.729], [10.436, 2.17, 13.428], [5.406, 7.117, 23.762], [9.416, 0.408, 16.583], [8.218, 0.113, 23.812], [5.561, 5.344, 19.404], [2.638, 1.864, 22.0], [2.219, 5.505, 14.935], [2.298, 1.746, 14.752], [4.585, 3.903, 18.38], [0.158, 7.116, 23.757], [8.217, 3.614, 23.811], [4.11, 8.862, 23.387], [6.774, 7.114, 22.288], [3.568, 6.022, 19.056], [0.11, 5.369, 21.799], [2.565, 4.155, 18.379], [7.886, 1.864, 22.0], [2.846, 2.145, 18.078], [9.216, 3.097, 19.818], [10.206, 4.79, 19.787], [1.525, 3.614, 22.283], [10.323, 1.154, 19.628], [8.217, 7.113, 23.813], [5.406, 0.116, 23.761], [7.886, 5.365, 21.999], [1.699, 8.67, 18.047], [7.22, 2.024, 19.335], [7.888, 8.863, 22.0], [5.406, 3.616, 23.762], [4.11, 5.363, 23.389], [8.718, 1.27, 18.263], [0.654, 0.588, 17.836], [4.111, 1.862, 23.389], [9.107, 3.893, 13.834], [6.416, 7.138, 20.105], [0.111, 8.868, 21.8], [5.36, 5.368, 21.805], [3.849, 9.098, 19.333], [0.157, 3.615, 23.755], [2.965, 3.614, 23.811], [6.476, 5.842, 17.645], [4.286, 0.37, 17.027], [2.555, 0.101, 18.332], [6.658, 3.811, 20.13], [6.775, 0.113, 22.289], [6.666, 0.216, 20.126], [1.456, 3.803, 20.135], [6.185, 2.075, 17.749], [2.966, 0.113, 23.811], [5.802, 8.977, 19.632], [0.11, 1.868, 21.798], [2.639, 8.864, 21.996], [1.677, 0.353, 20.127], [9.362, 5.364, 23.385], [6.774, 3.614, 22.288], [5.359, 1.869, 21.805], [4.509, 2.477, 16.805], [1.148, 7.081, 20.071], [2.965, 7.113, 23.81], [10.311, 8.298, 18.735], [2.638, 5.364, 21.998], [3.942, 6.74, 15.31], [9.742, 4.146, 11.854], [5.864, 9.785, 15.963], [4.579, 10.385, 12.458], [7.55, 7.909, 15.238], [1.443, 5.394, 11.455], [8.603, 5.1, 15.658], [9.982, 10.058, 14.589], [6.539, 5.924, 15.662], [2.779, 6.66, 10.612], [9.568, 9.832, 19.695], [6.847, 9.058, 11.905], [1.747, 0.11, 12.566], [2.705, 7.611, 19.22], [9.998, 5.502, 16.866], [3.362, 0.456, 13.79], [9.225, 8.075, 12.622], [9.036, 0.053, 11.79], [10.343, 0.42, 12.938], [9.57, 8.023, 14.704], [7.508, 0.388, 15.934], [0.763, 6.45, 15.975]]}, "structure_after_r2SCAN": {"cell_angstrom": [10.5, 10.5, 29.0], "elements": "O O Si Si O O O O O Si O O O Si Si Si O O Si O Si O O Si O Si O Si O O O O O O O Si Si O Si O Si Si Si O O O Si Si O Si O O O O Si O O Si O O O O O O Si O O O O O Si O Hf O O O O Hf Hf Hf O O O O O Hf O Hf O Hf O O O O Hf Hf O O Hf O O O Hf Hf Hf O O O O Hf O O Hf O O Hf Hf O O O O O O O O Hf O Hf O O O O Hf O O O Hf Hf O Hf O O Hf O O O Po O O Po O O Po O O O O Ga Ga Ga O O Ga Po O O", "tags": "0101110001010011111010110011101101100000001000010100000110111011010100112212122211112121211122221212111212221122211211221221111211121221222112121111111111111111111111", "positions_angstrom": [[4.548, 9.423, 6.228], [9.873, 3.52, 9.256], [1.286, 8.733, 8.837], [0.719, 2.686, 9.643], [5.891, 3.749, 15.348], [10.343, 2.026, 15.75], [8.358, 1.677, 8.399], [8.595, 7.397, 7.692], [8.01, 4.345, 7.504], [4.401, 6.771, 10.179], [7.079, 8.586, 5.739], [0.775, 1.57, 10.811], [4.397, 6.359, 8.615], [4.321, 5.8, 7.119], [5.34, 8.956, 11.933], [0.98, 2.399, 14.667], [8.824, 8.623, 9.996], [7.28, 4.09, 10.75], [8.515, 5.006, 11.316], [0.946, 1.65, 8.381], [9.319, 7.331, 9.169], [2.76, 8.645, 8.15], [5.897, 1.216, 9.622], [6.083, 2.797, 14.006], [8.089, 6.135, 5.512], [7.242, 4.876, 6.159], [4.701, 3.376, 10.301], [4.428, 1.92, 9.681], [8.106, 5.352, 12.882], [6.336, 0.711, 5.257], [3.342, 1.042, 10.481], [5.326, 5.759, 11.056], [6.229, 2.314, 7.296], [9.643, 6.23, 18.352], [5.127, 1.56, 14.519], [0.662, 1.818, 6.77], [0.393, 9.435, 6.163], [3.767, 2.085, 8.23], [6.037, 2.273, 5.698], [2.039, 2.406, 6.194], [8.977, 3.139, 7.968], [6.831, 1.205, 8.297], [1.937, 0.427, 10.923], [0.237, 0.528, 5.864], [6.647, 10.227, 7.676], [4.456, 2.57, 5.558], [3.451, 2.866, 6.813], [8.536, 9.052, 11.552], [1.895, 8.942, 5.721], [3.635, 7.832, 14.112], [9.952, 2.892, 6.685], [6.951, 3.549, 5.187], [3.434, 4.455, 7.095], [9.718, 8.455, 5.569], [8.378, 7.651, 6.105], [7.671, 2.582, 13.801], [1.811, 3.845, 10.028], [3.227, 8.516, 6.576], [2.25, 7.171, 13.584], [2.613, 4.59, 12.856], [0.733, 4.044, 14.62], [3.613, 6.975, 6.248], [5.518, 3.621, 12.73], [4.873, 8.294, 10.495], [6.135, 9.835, 6.178], [8.92, 6.067, 10.138], [0.512, 7.299, 9.014], [3.455, 9.33, 14.718], [0.296, 9.447, 7.776], [5.799, 5.492, 6.553], [5.72, 4.204, 11.231], [1.471, 9.575, 10.181], [1.769, -0.085, 22.023], [5.604, 8.669, 21.544], [0.744, 4.312, 17.702], [0.401, -0.081, 23.496], [4.898, 7.858, 13.07], [9.606, 1.664, 23.123], [1.768, 6.915, 22.022], [9.606, 8.663, 23.126], [3.144, 4.141, 16.167], [9.781, 8.718, 16.753], [6.489, 8.723, 17.471], [10.564, 2.122, 13.312], [5.649, 6.918, 23.502], [9.613, 0.291, 16.407], [8.461, -0.086, 23.552], [5.765, 5.164, 19.226], [2.881, 1.665, 21.739], [2.377, 5.414, 14.798], [2.411, 1.68, 14.656], [4.786, 3.713, 18.23], [0.402, 6.918, 23.496], [8.461, 3.415, 23.55], [4.354, 8.664, 23.127], [7.018, 6.915, 22.028], [3.779, 5.854, 18.854], [0.354, 5.171, 21.539], [2.772, 4.002, 18.181], [8.129, 1.665, 21.74], [3.05, 2.001, 17.832], [9.44, 2.962, 19.595], [10.414, 4.65, 19.568], [1.769, 3.415, 22.022], [10.595, 1.065, 19.387], [8.46, 6.914, 23.553], [5.65, -0.083, 23.501], [8.13, 5.166, 21.739], [1.874, 8.517, 17.811], [7.441, 1.839, 19.144], [8.132, 8.664, 21.74], [5.65, 3.417, 23.502], [4.353, 5.164, 23.128], [8.943, 1.12, 18.081], [0.89, 0.466, 17.556], [4.354, 1.664, 23.129], [9.212, 3.794, 13.758], [6.65, 6.954, 19.862], [0.354, 8.669, 21.54], [5.603, 5.17, 21.545], [4.067, 8.914, 19.047], [0.401, 3.416, 23.494], [3.208, 3.416, 23.55], [6.609, 5.709, 17.432], [4.542, 0.233, 16.831], [2.774, -0.056, 18.072], [6.895, 3.64, 19.885], [7.018, -0.086, 22.029], [6.885, 0.0, 19.866], [1.645, 3.577, 19.881], [6.433, 1.919, 17.539], [3.209, -0.085, 23.551], [6.009, 8.779, 19.391], [0.354, 1.67, 21.537], [2.882, 8.665, 21.736], [1.934, 0.196, 19.86], [9.605, 5.165, 23.124], [7.017, 3.415, 22.028], [5.602, 1.67, 21.544], [4.745, 2.338, 16.645], [1.362, 6.878, 19.802], [3.208, 6.915, 23.549], [10.522, 8.153, 18.58], [2.881, 5.165, 21.738], [4.106, 6.682, 15.215], [9.852, 4.16, 11.792], [6.073, 9.638, 15.766], [4.68, 10.35, 12.387], [7.675, 7.785, 15.066], [1.526, 5.365, 11.404], [8.74, 5.001, 15.499], [10.211, 9.941, 14.48], [6.651, 5.822, 15.482], [2.858, 6.648, 10.629], [9.842, 9.737, 19.481], [6.953, 9.03, 11.874], [1.848, 0.066, 12.513], [2.911, 7.445, 18.941], [10.155, 5.383, 16.693], [3.471, 0.399, 13.716], [9.354, 8.031, 12.529], [9.112, 0.035, 11.761], [10.458, 0.358, 12.869], [9.708, 7.926, 14.62], [7.713, 0.219, 15.712], [0.878, 6.376, 15.781]]}, "run_times": ["melt and quench of 2 cells with the learned potential PET-MAD, 64 runs (166 atoms): 2,006 to 6,921 s each on 4 vCPUs (AMD EPYC, Intel Xeon).", "r²SCAN relaxation, 128 runs (166 atoms): 451 to 1,874 s each on 16 vCPUs (AMD EPYC, Intel Xeon).", "HSE06 single point, 4 runs (166 atoms): 658 to 1,834 s each on 16 vCPUs (AMD EPYC, Intel Xeon)."]}